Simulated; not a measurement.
{"title": "Selective deposition: binding and first reactions of MoCl₅ [molybdenum pentachloride] on amorphous SiO₂ with 4.1 OH per nm²", "notation": "A star marks what is bound to the surface.", "series": [{"series": "Selective deposition: MoCl₅ [molybdenum pentachloride] on each surface", "what_changes": "the surface"}, {"series": "Selective deposition: each precursor on amorphous SiO₂ with 4.1 OH per nm²", "what_changes": "the precursor"}], "method": {"slab": "The slab was cut from a glass that the learned potential PET-MAD-S 1.6 quenched from the melt, and that r²SCAN+rVV10 relaxed to zero stress. Its lower part is held, and the cut bonds there are capped with H or OH. That potential chose which silanols to condense, and annealed the top, and r²SCAN+rVV10 then chose among several forms. For this record DFT relaxed all but the 34 held atoms of the slab's 101 (Si₂₉H₁₂O₆₀), in a periodic cell of 12.05 by 12.04 Å at 91° (1.45 nm²) that is 30 Å high.", "dft": "Plane-wave PAW DFT, with a cutoff of 540 eV (around which the plane waves fade out), the Γ point alone, Gaussian smearing of 0.01 eV and a dipole correction. Each gas is one molecule in a box, at the same cutoff. Structures were converged on r²SCAN+rVV10's own forces, to 0.03 eV/Å unless a doubt says otherwise, by our optimiser, in which a learned potential only chooses the next point. Each energy is then a single point with a search for lower electronic states, magnetic ones included. The values in HSE06-D3(BJ), optB88-vdW and rev-vdW-DF2 are such single points on r²SCAN+rVV10's structures, and not those methods' own minima or saddles. ωB97M-V was run only where r²SCAN+rVV10 gives the slab a gap of over 1.2 eV in all the states concerned.", "search_for_poses": "Poses of the whole molecule were proposed by the learned potential PET-MAD-S 1.6.0 and another learned potential, from 208 starts and by brief heating. DFT relaxed 6 of the lowest. The bound state is the lowest that stayed whole, of those and of the reactions' own starts, and a lower one may exist.", "search_for_reactions": "The sorts of reaction were chosen by rule, from the molecule's groups and the face's sites. Each was searched with the potential PET-MAD (PET-MAD-S 1.6, learned from r²SCAN without spin), with D3(BJ) added, from many docked starts at a few sites of each kind and from the lowest poses, by climbing from half-made bonds and by driving them. A second search with a learned potential proposed further paths. DFT followed the likeliest paths of the likeliest sorts, going by their tops and by how firmly their products are held. A product is its own path's, and a lower one may lie at another site. A saddle has a negative curvature in DFT, and was followed down on both sides. No barrier was searched for between the gas, the bound state and a path's own start. A lower path, or another reaction altogether, may exist.", "warnings": "The optimiser's points go through the program's interface for dynamics, which can warn of a trajectory's energy whenever the search jumps to an unrelated structure. A real change of electronic state at a given structure shows against its single point, and is then listed as a doubt.", "states": "All of these are r²SCAN+rVV10's, unless a key names another method. An atom's number is its place in the cell, and a bonded neighbour is any atom within about 1.3 times the sum of the covalent radii, which at a saddle can be a mere contact. Energies count from the surface before the step, with any arriving gas far away. An imaginary wavenumber is from DFT's curvature along a direction that the optimiser's model gave, so its size is a lower limit. Atoms' moments are Hirshfeld's. A slab's gap and edges are those of the whole thin slab at its k-points, surface states and underside included, so they aren't the material's own. Where a molecule has no bound empty level, its LUMO is a state of its box. The dipole is the whole cell's, and is positive where its positive end is on top. Lists of vibrations hold the other atoms still, and so can give a smaller imaginary one. Positions are those of the molecule and the atoms that hold it, with the vacuum along +z."}, "known_errors": ["This method's transition states missed our check against measurements: r²SCAN+rVV10 put 18 of 19, mostly of small molecules on silicon and metals, lower against the gas than experiments do, and was off by 0.38 eV on average (76% of their mean size, or 3.7 decades in a rate at 250 °C), and rev-vdW-DF2 by 0.30 eV (59%). A second check judged r²SCAN+rVV10's mean errors by pass marks that we fixed beforehand. Its measurements are mostly of small molecules, and its desorptions mostly of weakly bound ones, near 200 K. The 55 free-energy barriers to desorption from metals were 22% off, mostly too high, which passes, but is no better than guessing one value for all (rev-vdW-DF2 was 30% off, mostly too low, and misses). Without Au and Ag r²SCAN+rVV10's error is 32%, which would miss. The 31 on bare oxides and graphite were 18% off, which passes (rev-vdW-DF2 was 29% off, and misses). The 20 prefactors of desorption were 1.5 decades off, mostly too high, which only just passes, but is no better than guessing one value for all. The 16 free-energy barriers to a first reaction on metals were 26% off, mostly too low, which misses (rev-vdW-DF2 was 26% off, mostly too low, and misses). The 14 free-energy barriers to a layer's decomposition on metals were 51% off, mostly too high, which misses, and is no better than guessing one value for all (rev-vdW-DF2 was 50% off, and misses). The worst was four times too high, in a perfect layer that left its fragments no free site, and 3 more layers gave no value. The 10 chances that a precursor reacts at a collision were 4.2 decades off, too high in 8, which misses, and is no better than guessing one value for all (rev-vdW-DF2 was 4.0 decades off, too high in 8, and misses). About half of those references are our estimates from the dose that saturates a face, whereas the calculation is for its best site. The 12 chances that H₂ or CH₄ reacts at a collision with a metal were 1.6 decades off, too high in 12, which passes (rev-vdW-DF2 was 1.0 decades off, too high in 10, and passes). The 43 full layers' densities were 27% off, which misses. On metals the outcome was right for 42 of 43 molecules that react on heating, and 18 of 27 that leave whole, which misses. Another 5 of its slowest cases hadn't ended. No rate was checked for a precursor of Mo, Ru or Hf, on a native oxide, or for any precursor on a layer.", "In r²SCAN+rVV10, 39 bound states moved by 0.02 eV on average (1% of the binding), and by 0.2 eV at most. The tops of 34 fastest reactions moved by 0.11 eV (11% of the barrier): four were lower by 0.1 to 0.5 eV, and three were higher, the worst by 0.8 and 1.2 eV. Once a slower reaction's top fell by 0.5 eV, which made it the fastest. Both searches share their potentials and their rules for sites, so they can miss the same path.", "Outside the rates, energies are electronic ones, extrapolated to no smearing, with no zero-point, thermal or entropy terms and no spin–orbit coupling. They hold for this slab and coverage, and the slab's size wasn't varied for this case.", "The face is one ideal slab, without steps, defects or impurities other than any that its description names, and it carries one such molecule in each cell.", "These are calculated steps on ideal slabs, and no forecast of whether or where a film grows, even where the methods agree. A rule that we built on such steps called 22 of 50 published cases of selective deposition rightly (44%), where always saying “no selectivity” gets 25.", "The SiO₂ slab isn't in its lowest form. The values here count from the slab as it was prepared, unless they say otherwise."], "doubts": ["This is one patch of 1.5 nm² of one glass, whose sites differ from each other and from other patches'. It has strained small rings, and hollows about 5 Å deep."], "binding": {"value": {"quantity": "adsorption energy, which is negative where it binds. With its sign turned it's the barrier to desorption, if none lies in the way of adsorption", "eV": {"r²SCAN+rVV10": -1.08, "HSE06-D3(BJ)": -1.15, "optB88-vdW": -1.18, "rev-vdW-DF2": -0.9}, "agreement": "The slab's 4 methods with dispersion agree on the sign, and span 0.28 eV, or 26% of r²SCAN+rVV10's value."}, "relaxed_poses_above_the_lowest_in_r²SCAN+rVV10_eV": "0.00 (it reacted), 0.08, 0.23, 0.23, 0.23, 0.40. These are the relaxations' own energies, before any search for a lower magnetic state.", "held_by": "1 bond between its Mo and the face's O and 1 hydrogen bond between its Cl and the face's H", "shortest_distances_Å": {"its Mo to the face's O": 2.28, "its Cl to the face's H": 2.11}, "states": {"the surface alone": {"bonded_neighbours_Å": {"O96": "H97 0.97, Si72 1.63", "H99": "O98 0.98"}, "bader_charges_e": {"O96": -1.46, "H99": 0.66}, "gap_eV": {"r²SCAN+rVV10": 6.22, "HSE06-D3(BJ)": 7.34}, "band_edges_from_the_vacuum_eV": {"r²SCAN+rVV10": {"highest_filled": -8.15, "lowest_empty": -1.93}, "HSE06-D3(BJ)": {"highest_filled": -9.09, "lowest_empty": -1.75}}, "dipole_e_Å": -0.49}, "the free molecule": {"bonded_neighbours_Å": {"Mo102": "Cl107 2.22, Cl106 2.24, Cl103 2.24, Cl105 2.31, Cl104 2.31", "Cl104": "Mo102 2.31"}, "bader_charges_e": {"Mo102": 2.08, "Cl104": -0.46}, "moments_muB": {"molecule": 1.0, "Mo102": 0.79}, "homo_lumo_gap_eV": {"r²SCAN+rVV10": 0.49, "HSE06-D3(BJ)": 1.66}}, "the bound molecule": {"bonded_neighbours_Å": {"O96": "H97 1.00, Si72 1.67, Mo102 2.28", "H99": "O98 0.98", "Mo102": "Cl107 2.26, Cl106 2.27, Cl103 2.28, Cl105 2.29, Cl104 2.37, O96 2.28", "Cl104": "Mo102 2.37"}, "bader_charges_e": {"O96": -1.46, "H99": 0.64, "Mo102": 2.18, "Cl104": -0.53, "sum over the atoms from the gas": -0.04}, "moments_muB": {"cell": 1.0, "Mo102": 0.82}, "gap_eV": {"r²SCAN+rVV10": 0.66, "HSE06-D3(BJ)": 1.84}, "dipole_e_Å": -0.55}}, "vibrations": {"method": "r²SCAN+rVV10, harmonic, with imaginary wavenumbers written as negative", "moving_atoms": "H2Cl5MoO", "zero_point_energy_less_the_reactants_eV": 0.01, "wavenumbers_per_cm": [3378, 3049, 1303, 920, 743, 687, 518, 417, 402, 389, 379, 356, 298, 294, 194, 181, 179, 163, 149, 116, 111, 87, 74, 70, 44, 34, 15]}, "positions_Å": "Si72 8.33 6.42 14.74; O96 7.32 5.50 15.70; H97 7.52 4.53 15.75; O98 7.59 2.93 16.03; H99 6.98 2.90 16.80; Mo102 5.26 5.78 16.64; Cl103 4.68 4.40 14.92; Cl104 5.56 3.87 18.02; Cl105 4.99 7.63 15.32; Cl106 3.18 6.05 17.50; Cl107 6.47 6.97 18.13"}, "reactions": [{"sort": "exchange of its Cl with the face's O–H", "equation": "O–H* + MoCl₅ → O–MoCl₄* + HCl", "reacting_bonds": {"where_the_path's_search_began": "at an OH bonded to one Si, with the proton of a neighbour, an OH bonded to one Si", "bonds_to_form": ["H99–Cl104", "Mo102–O96"], "bonds_to_break": ["O98–H99"], "pairs_that_the_search_drew_together": ["H97–O98"], "bonds_free_to_break_or_stay": ["Mo102–Cl104", "O96–H97"]}, "outcome": "One saddle was found on the path. The product has a lower form, which DFT relaxed from another start, and the way to it wasn't calculated.", "doubts": ["Some of these results are doubtful; see the notes after them."], "values": [{"quantity": "barrier, from the bound molecule to the highest saddle", "eV": {"r²SCAN+rVV10": 0.66, "HSE06-D3(BJ)": 0.64, "optB88-vdW": 0.56, "rev-vdW-DF2": 0.59}, "agreement": "The slab's 4 methods with dispersion span 0.10 eV, or 15% of r²SCAN+rVV10's value."}, {"quantity": "energy of the highest saddle, from the reactants apart", "eV": {"r²SCAN+rVV10": -0.41, "HSE06-D3(BJ)": -0.51, "optB88-vdW": -0.62, "rev-vdW-DF2": -0.31}, "agreement": "The slab's 4 methods with dispersion agree on the sign, and span 0.31 eV, or 76% of r²SCAN+rVV10's value."}, {"quantity": "reaction energy with all the products on the surface, from the reactants apart", "eV": {"r²SCAN+rVV10": -0.54, "HSE06-D3(BJ)": -0.71, "optB88-vdW": -0.8, "rev-vdW-DF2": -0.45}, "agreement": "The slab's 4 methods with dispersion agree on the sign, and span 0.35 eV, or 65% of r²SCAN+rVV10's value."}, {"quantity": "reaction energy with the by-product in the gas, from the reactants apart", "eV": {"r²SCAN+rVV10": -0.2, "HSE06-D3(BJ)": -0.35, "optB88-vdW": -0.4, "rev-vdW-DF2": -0.15}, "agreement": "The slab's 4 methods with dispersion agree on the sign, and span 0.25 eV, or 125% of r²SCAN+rVV10's value."}, {"quantity": "the same, with the product in its settled form", "eV": {"r²SCAN+rVV10": -0.67, "HSE06-D3(BJ)": -0.72, "optB88-vdW": -0.65, "rev-vdW-DF2": -0.5}, "agreement": "The slab's 4 methods with dispersion agree on the sign, and span 0.22 eV, or 33% of r²SCAN+rVV10's value."}, {"quantity": "desorption energy of the by-product, which includes the surface's relaxation afterwards, with no barrier searched for", "eV": {"r²SCAN+rVV10": 0.34, "HSE06-D3(BJ)": 0.37, "optB88-vdW": 0.4, "rev-vdW-DF2": 0.31}, "agreement": "The slab's 4 methods with dispersion agree on the sign, and span 0.09 eV, or 26% of r²SCAN+rVV10's value."}], "notes": ["Where two minima follow each other on the path, the saddle between them wasn't located. They can differ in conformation or in bonding."], "states": [{"state": "the path's start", "is": "a minimum", "energy_eV": -1.08, "lengths_Å": {"H99–Cl104": 2.11, "Mo102–O96": 2.28, "O98–H99": 0.98, "H97–O98": 1.63, "Mo102–Cl104": 2.37, "O96–H97": 1.0}, "bonded_neighbours_Å": {"O96": "H97 1.00, Si72 1.67, Mo102 2.28", "H97": "O96 1.00", "O98": "H99 0.98, Si74 1.62", "H99": "O98 0.98", "Mo102": "Cl107 2.26, Cl106 2.27, Cl103 2.28, Cl105 2.29, Cl104 2.37, O96 2.28", "Cl104": "Mo102 2.37"}, "bader_charges_e": {"O96": -1.46, "H97": 0.66, "O98": -1.47, "H99": 0.64, "Mo102": 2.18, "Cl104": -0.53, "sum over the atoms from the gas": -0.04}, "moments_muB": {"cell": 1.0, "Mo102": 0.82}, "gap_eV": {"r²SCAN+rVV10": 0.66, "HSE06-D3(BJ)": 1.84}, "dipole_e_Å": -0.55}, {"state": "the saddle", "is": "a saddle", "energy_eV": -0.41, "lengths_Å": {"H99–Cl104": 1.31, "Mo102–O96": 1.96, "O98–H99": 1.83, "H97–O98": 0.98, "Mo102–Cl104": 3.37, "O96–H97": 1.88}, "angles_deg": {"O98–H99–Cl104": 161, "Mo102–Cl104–H99": 76, "Cl104–Mo102–O96": 105, "H97–O96–Mo102": 100}, "imaginary_wavenumber_per_cm": 44, "bonded_neighbours_Å": {"O96": "Si72 1.64, Mo102 1.96", "H97": "O98 0.98", "O98": "H97 0.98, Si74 1.62", "H99": "Cl104 1.31", "Mo102": "O96 1.96, Cl105 2.21, Cl103 2.24, Cl107 2.24, Cl106 2.34", "Cl104": "H99 1.31"}, "bader_charges_e": {"O96": -1.38, "H97": 0.65, "O98": -1.46, "H99": 0.38, "Mo102": 2.19, "Cl104": -0.37}, "moments_muB": {"cell": 1.0, "Mo102": 0.81}, "gap_eV": {"r²SCAN+rVV10": 0.71, "HSE06-D3(BJ)": 1.95}, "dipole_e_Å": -0.54}, {"state": "intermediate 1", "is": "a minimum", "energy_eV": -0.43, "lengths_Å": {"H99–Cl104": 1.29, "Mo102–O96": 1.94, "O98–H99": 2.12, "H97–O98": 0.97, "Mo102–Cl104": 3.93, "O96–H97": 1.96}}, {"state": "the path's end", "is": "a minimum", "energy_eV": -0.54, "lengths_Å": {"H99–Cl104": 1.29, "Mo102–O96": 1.94, "O98–H99": 3.41, "H97–O98": 0.97, "Mo102–Cl104": 4.32, "O96–H97": 1.93}, "bonded_neighbours_Å": {"O96": "Si72 1.64, Mo102 1.94", "H97": "O98 0.97", "O98": "H97 0.97, Si74 1.60", "H99": "Cl104 1.29", "Mo102": "O96 1.94, Cl103 2.22, Cl105 2.22, Cl107 2.22, Cl106 2.34", "Cl104": "H99 1.29"}, "bader_charges_e": {"O96": -1.36, "H97": 0.64, "O98": -1.47, "H99": 0.35, "Mo102": 2.18, "Cl104": -0.36}, "moments_muB": {"cell": 1.0, "Mo102": 0.8}, "gap_eV": {"r²SCAN+rVV10": 0.64, "HSE06-D3(BJ)": 1.87}, "dipole_e_Å": -0.55}, {"state": "the surface after the step", "is": "a minimum", "lengths_Å": {"Mo102–O96": 1.93, "H97–O98": 0.97, "O96–H97": 1.96}, "bonded_neighbours_Å": {"O96": "Si72 1.65, Mo102 1.93", "H97": "O98 0.97", "O98": "H97 0.97, Si74 1.60", "Mo102": "O96 1.93, Cl105 2.22, Cl103 2.22, Cl107 2.23, Cl106 2.35"}, "bader_charges_e": {"O96": -1.35, "H97": 0.64, "O98": -1.47, "Mo102": 2.18}, "moments_muB": {"cell": 1.0, "Mo102": 0.8}, "gap_eV": {"r²SCAN+rVV10": 0.63, "HSE06-D3(BJ)": 1.86}, "band_edges_from_the_vacuum_eV": {"r²SCAN+rVV10": {"highest_filled": -6.53, "lowest_empty": -5.9}, "HSE06-D3(BJ)": {"highest_filled": -7.47, "lowest_empty": -5.61}}, "dipole_e_Å": -0.48}, {"state": "the leaving gas", "is": "a molecule of HCl", "lengths_Å": {"H99–Cl104": 1.28}, "bonded_neighbours_Å": {"H99": "Cl104 1.28", "Cl104": "H99 1.28"}, "bader_charges_e": {"H99": 0.29, "Cl104": -0.29}, "homo_lumo_gap_eV": {"r²SCAN+rVV10": 7.77, "HSE06-D3(BJ)": 8.29}}, {"state": "the settled product", "bonded_neighbours_Å": {"O96": "H97 0.99, Si72 1.67, Mo102 2.28", "H97": "O96 0.99", "O98": "Si74 1.65, Mo102 1.82", "Mo102": "O98 1.82, O96 2.28, Cl103 2.24, Cl105 2.29, Cl107 2.35, Cl106 2.38"}, "bader_charges_e": {"O96": -1.45, "H97": 0.65, "O98": -1.25, "Mo102": 2.31}, "moments_muB": {"cell": 1.0, "Mo102": 0.79}, "gap_eV": {"r²SCAN+rVV10": 0.96, "HSE06-D3(BJ)": 2.18}, "dipole_e_Å": -0.63}], "vibrations_at_its_top": {"method": "r²SCAN+rVV10, harmonic, with imaginary wavenumbers written as negative", "moving_atoms": "H2Cl5MoO2", "zero_point_energy_less_the_reactants_eV": -0.08, "wavenumbers_per_cm": [3512, 2594, 1007, 811, 759, 673, 533, 479, 445, 429, 412, 381, 337, 326, 258, 239, 198, 178, 163, 139, 125, 105, 102, 94, 85, 70, 53, 34, 18, -39]}, "positions_Å": {"the saddle": "Si72 8.35 6.48 14.70; Si74 7.43 1.94 14.80; O96 7.23 5.72 15.63; H97 7.51 3.88 15.94; O98 7.38 2.93 16.09; H99 5.74 2.64 16.84; Mo102 5.36 5.87 16.22; Cl103 4.73 4.87 14.32; Cl104 4.46 2.74 17.09; Cl105 5.41 8.07 15.95; Cl106 3.13 6.05 16.89; Cl107 6.04 5.45 18.31", "the surface after the step": "Si72 8.38 6.54 14.69; Si74 7.43 1.94 14.82; O96 7.26 5.78 15.63; H97 7.62 3.88 15.94; O98 7.48 2.94 16.08; Mo102 5.39 5.85 16.13; Cl103 4.82 4.87 14.22; Cl105 5.43 8.07 16.20; Cl106 3.13 5.92 16.76; Cl107 5.88 4.89 18.08"}, "notes_on_the_results": {"doubts": ["Another proposed path, which might be lower, came to nothing in DFT. The path has a hump, at which no saddle was found."]}}], "other_sorts_that_were_searched": [{"sort": "a reaction in which the face's Si–O bond parts", "equation": "MoCl₅ → MoCl₄* + Cl*", "outcome": "DFT followed it, but its top, its product or its rate was unsound, so its values are left out. As calculated it wasn't clearly faster than those that are given, though it might be."}], "rates": {"about": "Rates are by transition-state theory, from each named method's energies on r²SCAN+rVV10's structures, with a value for each temperature. The spread is the range of the methods' logarithms. rev-vdW-DF2 and optB88-vdW are close kin, so their agreement shows little. Gases are ideal, with their translation, rigid rotation, symmetry number and spin. Calculated vibrations are r²SCAN+rVV10's harmonic ones, of the whole molecule and of the surface's light atoms that it engages. A small imaginary one counts as real, and any under 50 cm⁻¹ is raised to that. Every site is taken to cover 0.2 nm², to match the calculated one, to ignore its neighbours and to trap each molecule that strikes it while it's empty. Desorption follows from that by detailed balance. “At once” marks a constant over kT/h, about 10¹³ s⁻¹, where this theory fails and no spread is given. A reaction's rate is how fast an unreacted site is converted for good, if that were its only reaction. A product can fall back until its by-product leaves, or until a further step uses it up, which is assumed to take a second. Only the time that a site spends unreacted is counted, so a rate can exceed that step's. The rate includes the wait for a molecule, so it can't exceed the collisions, and methods that all reach that limit may still differ on the barrier. Tunnelling, other conformers and a weakly bound molecule's free gliding are left out, so the spread isn't the whole error. These are single steps on an ideal face, and not rates of growth.", "celsius": [150, 250, 350, 450], "gas_pressure_Pa": 10, "log10_collisions_with_a_site_per_second": [4.2, 4.1, 4.1, 4.1], "the_whole_molecule": {"vibrations": "calculated", "entropy_of_adsorption_J_per_mol_K_at_250_C_and_1_bar": -191, "desorption": {"log10_prefactor_per_second_at_250_C": 17.9, "arrhenius_activation_energy_eV_at_250_C": {"r²SCAN+rVV10": 0.99, "rev-vdW-DF2": 0.82, "optB88-vdW": 1.09, "HSE06-D3(BJ)": 1.07}, "log10_rate_constant_per_second": {"r²SCAN+rVV10": [6.1, 8.3, 9.9, 10.9], "rev-vdW-DF2": [8.1, 10.0, 11.3, 12.1], "optB88-vdW": [4.8, 7.4, 9.0, 10.2], "HSE06-D3(BJ)": [5.2, 7.6, 9.2, 10.4], "spread": [3.3, 2.6, 2.3, 1.9]}}, "log10_share_of_sites_taken_if_it_did_not_react": {"r²SCAN+rVV10": [-1.9, -4.2, -5.8, -6.9], "rev-vdW-DF2": [-3.9, -5.9, -7.2, -8.1], "optB88-vdW": [-0.7, -3.2, -4.9, -6.1], "HSE06-D3(BJ)": [-1.0, -3.5, -5.1, -6.3], "spread": [3.2, 2.7, 2.3, 2.0]}}, "reactions": [{"equation": "O–H* + MoCl₅ → O–MoCl₄* + HCl", "vibrations": "calculated", "over_its_transition_state_from_the_bound_molecule": {"log10_prefactor_per_second_at_250_C": 13.2, "arrhenius_activation_energy_eV_at_250_C": {"r²SCAN+rVV10": 0.61, "rev-vdW-DF2": 0.54, "optB88-vdW": 0.5, "HSE06-D3(BJ)": 0.59}, "log10_rate_constant_per_second": {"r²SCAN+rVV10": [6.0, 7.4, 8.3, 9.0], "rev-vdW-DF2": [6.8, 8.1, 8.9, 9.5], "optB88-vdW": [7.3, 8.4, 9.2, 9.7], "HSE06-D3(BJ)": [6.2, 7.6, 8.5, 9.1], "spread": [1.3, 1.0, 0.9, 0.7]}}, "log10_reverse_rate_constant_per_second": {"r²SCAN+rVV10": [9.8, 10.0, 10.2, 10.4], "rev-vdW-DF2": [9.5, 9.8, 10.0, 10.2], "optB88-vdW": [9.1, 9.5, 9.8, 10.0], "HSE06-D3(BJ)": [8.8, 9.3, 9.6, 9.8], "spread": [1.0, 0.7, 0.6, 0.6]}, "desorption_of_its_by_product": {"log10_prefactor_per_second_at_250_C": 14.5, "arrhenius_activation_energy_eV_at_250_C": {"r²SCAN+rVV10": 0.25, "rev-vdW-DF2": 0.23, "optB88-vdW": 0.32, "HSE06-D3(BJ)": 0.28}, "log10_rate_constant_per_second": {"r²SCAN+rVV10": [11.5, 12.1, 12.5, 12.7], "rev-vdW-DF2": [11.8, 12.4, 12.7, 12.9], "optB88-vdW": [10.7, 11.5, 11.9, 12.3], "HSE06-D3(BJ)": [11.1, 11.8, 12.2, 12.5], "spread": [1.1, 0.9, 0.8, 0.6]}}, "log10_chance_that_a_colliding_molecule_reacts_before_it_leaves": {"r²SCAN+rVV10": [-0.3, -1.0, -1.6, -1.9], "rev-vdW-DF2": [-1.3, -2.0, -2.4, -2.7], "optB88-vdW": [0.0, 0.0, -0.2, -0.6], "HSE06-D3(BJ)": [0.0, -0.3, -0.8, -1.3], "spread": [1.3, 2.0, 2.2, 2.1]}, "log10_rate_per_site_per_second": {"r²SCAN+rVV10": [3.9, 3.1, 2.6, 2.1], "rev-vdW-DF2": [2.9, 2.2, 1.7, 1.4], "optB88-vdW": [4.2, 4.1, 3.9, 3.5], "HSE06-D3(BJ)": [4.2, 3.8, 3.3, 2.8], "spread": [1.3, 1.9, 2.2, 2.1]}}]}, "run_times": ["placing of the adsorbate's starts, by geometry alone: 2 s on 4 vCPUs (AMD EPYC).", "relaxations with a learned potential, and not DFT, 2 runs (107 atoms): 1 to 33 s each on one shared H100.", "anneals by molecular dynamics, and relaxations with a learned potential, and not DFT, 3 runs (105 to 107 atoms): 32 to 52 s each on one shared H100.", "search for poses with the learned potential PET-MAD-S 1.6.0 and D3 (107 atoms): 965 s on 16 vCPUs (AMD EPYC).", "r²SCAN+rVV10 relaxation, with the learned potential PET-MAD choosing the steps, 14 runs (101 to 107 atoms): 36 to 230 s each on 16 vCPUs (AMD EPYC, Intel Xeon).", "r²SCAN+rVV10 single point, with a search for lower electronic states, 17 runs (101 to 107 atoms): 40 to 223 s each on 16 vCPUs (AMD EPYC, Intel Xeon).", "r²SCAN+rVV10 relaxation of a molecule in the DFT code, with the learned potential PET-MAD choosing the steps, 2 runs (2 to 6 atoms): 14 to 104 s each on 8 vCPUs (AMD EPYC).", "r²SCAN+rVV10 single point of a molecule in the DFT code, with a search for lower electronic states, 2 runs (2 to 6 atoms): 12 to 59 s each on 8 vCPUs (AMD EPYC).", "search for the step's paths with the learned potential PET-MAD and D3(BJ) (107 atoms): 3,204 s on 16 vCPUs (AMD EPYC).", "first guesses at the step's saddles with the learned potential PET-MAD and D3(BJ) (107 atoms): 489 s on 16 vCPUs (AMD EPYC).", "searches for saddles and their ends with a learned potential, and not DFT, 3 runs (107 atoms): 34 to 148 s each on one shared H100.", "turning groups about their bonds, with no energies: 2 s on 4 vCPUs (Intel Xeon).", "checks of the proposed structures with the learned potential PET-MAD and D3(BJ) (107 atoms): 348 s on 8 vCPUs (AMD EPYC).", "r²SCAN+rVV10 search for saddles and their ends in the DFT code, with the learned potential PET-MAD choosing the steps, 2 runs (107 atoms): 4,454 to 9,165 s each on 16 vCPUs (AMD EPYC).", "rev-vdW-DF2 single point, with a search for lower electronic states, 3 runs (101 to 105 atoms): 30 to 65 s each on 16 vCPUs (AMD EPYC).", "optB88-vdW single point, with a search for lower electronic states, 3 runs (101 to 105 atoms): 28 to 84 s each on 16 vCPUs (AMD EPYC, Intel Xeon).", "HSE06-D3(BJ) single point, with a search for lower electronic states, 2 runs (101 to 105 atoms): 16 to 21 s each on one H200.", "rev-vdW-DF2 single point of a molecule in the DFT code, with a search for lower electronic states, 2 runs (2 to 6 atoms): 11 to 35 s each on 8 vCPUs (AMD EPYC).", "optB88-vdW single point of a molecule in the DFT code, with a search for lower electronic states, 2 runs (2 to 6 atoms): 10 to 36 s each on 8 vCPUs (AMD EPYC).", "HSE06-D3(BJ) single point of a molecule in the DFT code, with a search for lower electronic states (6 atoms): 16 s on one H200.", "HSE06-D3(BJ) single point of a molecule in the DFT code, with a search for lower electronic states (2 atoms): 10 s on 8 vCPUs (AMD EPYC).", "rev-vdW-DF2 single points on 4 structures in the DFT code, with a search for lower electronic states (107 atoms): 272 s on 16 vCPUs (AMD EPYC).", "optB88-vdW single points on 4 structures in the DFT code, with a search for lower electronic states (107 atoms): 284 s on 16 vCPUs (AMD EPYC).", "HSE06-D3(BJ) single points on 4 structures in the DFT code, with a search for lower electronic states (107 atoms): 86 s on one H200.", "rev-vdW-DF2 single points on 3 structures in the DFT code, with a search for lower electronic states (107 atoms): 407 s on 16 vCPUs (AMD EPYC).", "optB88-vdW single points on 3 structures in the DFT code, with a search for lower electronic states (107 atoms): 249 s on 16 vCPUs (AMD EPYC).", "HSE06-D3(BJ) single points on 3 structures in the DFT code, with a search for lower electronic states (107 atoms): 73 s on one H200.", "r²SCAN+rVV10 force constants by finite differences in the DFT code, 7 runs (101 to 107 atoms): 179 to 1,435 s each on 16 vCPUs (AMD EPYC).", "r²SCAN+rVV10 force constants by finite differences in the DFT code, 2 runs (2 to 6 atoms): 51 to 446 s each on 8 vCPUs (AMD EPYC).", "HSE06-D3(BJ) single point, with a search for lower electronic states (105 atoms): 306 s on 16 vCPUs (AMD EPYC)."]}